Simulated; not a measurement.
{"formula": "TaNb3Ru4", "space_group": "P4/mmm", "property": "Mössbauer parameters", "of": {"nucleus": "99Ru"}, "method": {"name": "r²SCAN", "program": "dft", "known_error": "In our tests its isomer shifts missed 11 measured ones by 0.06 mm/s on average, of a range of 1.9."}, "notes": ["The parameters are for atoms at rest. Velocities are for the γ ray of 89.4 keV. The coupling is eQVzz, for the excited level's tabulated quadrupole moment Q of +231 mb (Stone, IAEA, INDC(NDS)-0833, 2021). A site's number counts its element's sites in the structure's order.", "The isomer shift is against Ru metal, from the density at the nucleus by a straight line that is fitted to the measured shifts of 11 sites. Four of those are complex ions, which we calculated in salts of our own choice. We haven't compared this nucleus's calculated couplings with measured ones.", "Spin–orbit coupling is left out, which can move the gradients at and beside Ta. In our tests it moved some heavy elements' by next to nothing, and Bi's in Bi₂Se₃ by over half."], "caution": "Some of these results are doubtful; see the notes after them.", "values": {"sites": {"Ru1": {"isomer_shift_mm_per_s": 0.02, "quadrupole_coupling_mm_per_s": 0.06}, "Ru2": {"isomer_shift_mm_per_s": 0.04, "quadrupole_coupling_mm_per_s": 0.08, "Vzz_1e21_V_per_m2": 0.99, "asymmetry": 0, "Vzz_axis": "along c"}}, "mean_isomer_shift_mm_per_s": 0.03}, "structure": {"cell": {"a": 3.047, "c": 13.658}, "sites": [["Ta", "1a", 0, 0, 0], ["Nb", "1b", 0, 0, 0.5], ["Nb", "2g", 0, 0, 0.25], ["Ru", "2h", 0.5, 0.5, 0.1151], ["Ru", "2h", 0.5, 0.5, 0.3842]], "relaxed_in": "r²SCAN", "starting_structure": "a calculated one from the Alexandria database"}, "ground_state": {"method": "r²SCAN", "program": "dft", "energy_above_hull_meV_per_atom": 61, "magnetic_order": "none"}, "notes_on_the_results": {"notes": ["At Ru1, a coarser mesh of k-points changes the quadrupole coupling by 0.02 mm/s.", "So its gradient, in 10²¹ V/m², isn't given as a value: Vzz = +0.75 along c and η = 0.", "At Ru2, a coarser mesh of k-points changes the quadrupole coupling by 0.02 mm/s.", "By Löwdin's projections, Ru1's d orbitals hold 7.32 electrons, and dxy + dx²−y² − (dxz + dyz)/2 − dz² is −0.05, with z along the axis of Vzz; Ru2's d orbitals hold 7.30 electrons, and dxy + dx²−y² − (dxz + dyz)/2 − dz² is −0.05, with z along the axis of Vzz. These counts move charge from anions to cations, so they compare only between sites with like neighbours, and to about 0.03 electron. A positive imbalance makes Vzz more positive, but uneven p orbitals, which aren't counted, often outweigh it."]}, "run_times": {"this_property": ["r²SCAN single point with electric field gradients (8 atoms, 3,136 k-points): 19 s on 16 vCPUs (AMD EPYC).", "r²SCAN single point with electric field gradients (8 atoms, 1,452 k-points): 24 s on 4 vCPUs (AMD EPYC).", "r²SCAN single point (8 atoms, 676 k-points): 24 s on 4 vCPUs (Intel Xeon).", "Together these used 8.3 vCPU-minutes."]}}